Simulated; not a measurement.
{"formula": "LiPd2Ge", "space_group": "Fm-3m", "property": "the elastic constants, and the bulk, shear and Young's moduli, in HSE06", "method": {"name": "small strains in HSE06, starting from the crystal as relaxed in HSE06", "program": "dft", "run_in": "HSE06", "as_run": ["The DFT code strained the relaxed crystal in HSE06. Its stresses are corrected for a coarse k-mesh by runs of r²SCAN. r²SCAN has next to no gap there, so a second coarse mesh checks that correction."], "in_general": "The crystal is relaxed in HSE06, with D3 dispersion if its ground state is in HSE06+D3 or has layers, chains or molecules, and strained slightly along each independent direction, in its magnetic order. Each cell's atoms are relaxed on a coarse k-mesh, and r²SCAN's change of stress on a fine one corrects for that, except in magnetic, correlated or nearly gapless insulators. The moduli are Hill's means at 0 K. The DFT code relaxes the crystal and each strained cell's atoms, and gives the stresses. Our own scripts combine them and fit the constants.", "caveats": ["Those differ slightly, which adds to the error of any difference between the runs, and can by itself fail a check."]}, "caution": "Some of these results are doubtful; see the notes after them.", "values": {"bulk_modulus_in_HSE06_in_GPa": 134, "shear_modulus_in_HSE06_in_GPa": 39, "Young's_modulus_in_HSE06_in_GPa": 107}, "structure": {"cell": {"a": 6.018}, "sites": [["Li", "4a", 0, 0, 0], ["Pd", "8c", 0.25, 0.25, 0.25], ["Ge", "4b", 0.5, 0.5, 0.5]], "relaxed_in": "HSE06", "starting_structure": "a calculated one from the Materials Project"}, "notes_on_the_results": {"notes": ["The DFT code strained the relaxed crystal in HSE06. Its stresses are corrected for a coarse k-mesh by runs of r²SCAN. r²SCAN has next to no gap there, so a second coarse mesh checks that correction.", "Elastic constants in GPa (atoms relaxed under strains of about 2%): C₁₁ = 154, C₁₂ = 124, C₄₄ = 73.3.", "A polycrystal, by Hill's mean: bulk modulus 134 GPa, shear modulus 39.0 GPa, Young's modulus 107 GPa, Poisson's ratio 0.37. The crystal is so anisotropic that the mean is only a rough guide, since Reuss's and Voigt's bounds put the shear modulus between 28.1 and 49.8 GPa.", "With 729 k-points on the coarse mesh in place of 432, the bulk and shear moduli are 134 and 36.8 GPa, and single strains' stiffnesses move by up to 13%.", "Held at HSE06's lattice and not its own, and with its atoms relaxed, r²SCAN gives a bulk modulus of 138 GPa and a shear modulus of 34.1 GPa."], "on_the_method": {"caveats": ["With 729 k-points on the coarse mesh in place of 432, the bulk and shear moduli are 134 and 36.8 GPa, and single strains' stiffnesses move by up to 13%."]}}, "run_times": {"this_calculation": ["r²SCAN relaxation in a fixed cell for the elastic constants (4 atoms, 17×17×17 k-mesh, 1 step): 6 s on 4 vCPUs (AMD EPYC).", "r²SCAN relaxation in a fixed cell for the elastic constants, 2 runs (4 atoms, 17×17×17 k-mesh): 29 s (2 steps) and 31 s (3 steps) on 16 vCPUs.", "HSE06 relaxation in a fixed cell for the elastic constants, 2 runs (4 atoms, 432 k-points, 3 steps): 64 s each on 16 vCPUs (AMD EPYC).", "r²SCAN single point for the elastic constants, 4 runs (4 atoms): from 4 s (432 k-points) to 8 s (9×9×9 k-mesh) on 4 vCPUs, summing to 23 s.", "r²SCAN single point for the elastic constants, 2 runs (4 atoms, 17×17×17 k-mesh): 34 to 42 s each on 4 vCPUs (Intel Xeon).", "HSE06 single point for the elastic constants, 2 runs (4 atoms, 9×9×9 k-mesh): 40 to 67 s each on 16 vCPUs.", "Together these used 86 vCPU-minutes."]}}